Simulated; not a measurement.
{"material": "A free film of monoclinic (P2₁/c) ZrO2 with (-111) faces, 6 layers of cations thick, at its crystal's own lattice, bare, doped with 1 × (2 Al for Zr and 1 O vacancy) in the cell", "series": ["A free film of a compound in the phase monoclinic (P2₁/c) with (-111) faces, 6 layers of cations thick, at its crystal's own lattice, bare, doped with 1 × (2 Al for the host's cation and 1 O vacancy) in the cell. What changes is the compound.", "A free film of monoclinic (P2₁/c) ZrO2 with (-111) faces, 6 layers of cations thick, at its crystal's own lattice, bare, doped with 1 × (a dopant's neutral group) in the cell. What changes is the dopant.", "A free film of monoclinic (P2₁/c) ZrO2 with (-111) faces, 6 layers of cations thick, at its crystal's own lattice, with both faces ended alike, doped with 1 × (2 Al for Zr and 1 O vacancy) in the cell. What changes is the ending.", "A free film of monoclinic (P2₁/c) ZrO2 with (-111) faces, 6 layers of cations thick, at its crystal's own lattice, bare, doped with 1 × (2 Al for Zr and 1 O vacancy) in the cell. What changes is the cell, in which a larger one dilutes the dopants.", "A free film of ZrO2, 6 layers of cations thick, with 4 in each, at its crystal's own lattice, doped with 1 × (2 Al for Zr and 1 O vacancy) in the cell. What changes is the phase and its face."], "method": "Plane-wave PAW DFT in VASP 6.6.1, with static nuclei and a 600 eV cutoff, on a neutral periodic film of Zr22Al2O47 with 14 Å of vacuum and a dipole correction. It was cut from the crystal's r²SCAN+rVV10 structure (indexed on a cell of 5.130, 5.234 and 5.291 Å at 90.0°, 99.1° and 90.0°), with a face of 6.760 × 7.328 Å at 63.6°. Energies are on a 1×2 k-mesh that is shifted off Γ. Levels are on a 2×2 one with Γ, which can miss a band's edge, and so are HSE06's energies, as differences from r²SCAN+rVV10's. One-shot HSE06 is HSE06's energy and levels on r²SCAN+rVV10's orbitals, without self-consistency. There is no vibrational energy, substrate or electrode. The cell has 24 cation sites, 4 in each layer, so the dopants aren't dilute. At each depth the learned potential PET-MAD, with an electrostatic term of ours, searched their sites and surroundings, from the undoped film's r²SCAN+rVV10 structure. The dopants stay in the named layers of cations, or for an anion beside them, and anything that only balances their charge may lie about a layer further. The middle is only 2 layers under a face's, so it isn't the bulk. It is both central layers, which dopants may share, so the sign of the vacuum's step there can depend on which the search took. r²SCAN+rVV10 relaxed the lowest few, with every atom free and steps from PET-MAD, and the other functionals' values are single points on the lowest that keeps the phase, or failing that the lowest. For the solution energy the undoped film takes up 2 cations of corundum and gives off 2 cations of monoclinic ZrO2. By our own mark, a doped film keeps its phase if the bonds of the half of its cations that lie furthest from the dopants are, as vectors, within 0.16 Å of the undoped film's on average.", "known_errors": ["r²SCAN+rVV10's segregation energies, against 4 estimated from annealed surfaces (Y in ZrO2 and Al2O3, Ca in MgO and Mg in Al2O3): 143% off on average (our mark is 50%), and 3 are too large in size; 4 of 4 have the right sign. This missed our marks. Their trends across dopants, and the solution energies, are unchecked.", "The crystals' ionisation energies in HSE06, one-shot or self-consistent, against 9 from photoemission on oxides and GaN: 7% off on average (our mark is 10%), and 3 are too large in size; the changes between them are 71% off (mark 50%), and 24 of 27 go the right way. This missed our marks.", "A search with twice the effort, from another seed, found a lower form, by over 0.05 eV a cell, in 3 of 35 of the dopants' depths that keep their phase. The largest gain was 1.05 eV a cell, or 70% of their mean solution energy.", "In PBEsol, Quantum ESPRESSO's energies for each area differ from VASP's by 1.1% on average, in 82 of our bare films.", "On average over the 319 of our bare ZrO2 films that had both, one-shot HSE06 differs from self-consistent HSE06 by 0.2% in the energy for each area, +0.05 eV (+0.6%) in the ionisation energy and +0.12 eV (+2.4%) in the gap.", "A dopant's own empty level may be further off. One-shot gaps are wider than self-consistent ones by 10% in TiO2, 32% in CeO2, and within 5% of them in our other compounds that had both.", "A doped film often has several nearly tied forms, and which is lowest can change the vacuum's step by 1 eV, or as much as its whole size."], "doubts": ["Some of these results are doubtful; see the notes after them."], "thickness_at_the_crystal's_density_nm": 1.9, "segregation_energy_eV_per_Al": {"about": "The film's energy with the dopants there, over that with them in its middle.", "in the top layer": {"r²SCAN+rVV10": -0.672, "r²SCAN": -0.614, "PBEsol": -0.568, "LDA": -0.596, "one-shot HSE06": -0.561, "methods_agree_on_the_sign": "yes"}, "in the second layer": {"r²SCAN+rVV10": -0.467, "r²SCAN": -0.398, "PBEsol": -0.433, "LDA": -0.526, "one-shot HSE06": -0.357, "methods_agree_on_the_sign": "yes"}}, "about_the_edges": "Against the vacuum beside each face. The film's own edges are its last filled and first empty levels, wherever in the film they lie.", "the_undoped_film's_own_edges_eV": {"r²SCAN+rVV10": {"top": {"ionisation_energy": 6.85, "electron_affinity": 2.96}, "bottom": {"ionisation_energy": 6.85, "electron_affinity": 2.95}, "gap": 3.89}, "one-shot HSE06": {"top": {"ionisation_energy": 7.6, "electron_affinity": 2.52}, "bottom": {"ionisation_energy": 7.59, "electron_affinity": 2.52}, "gap": 5.08}}, "about_the_sites": "Coordinations are Hoppe's effective ones, with their weighted bond lengths, and charges are Bader's. A vacancy's place is the undoped film's O site that is left over when the others are paired with the doped film's anions. Those often move so that two or more sites share the vacancy, and another of them, a few Å away, could then as well have been given.", "with_the_dopants": {"in the top layer": {"search": "PET-MAD relaxed 802 starts, of which 0 left the phase, and r²SCAN+rVV10 relaxed 3. Of PET-MAD's starts, 6 came from the forms that like dopants or hosts take. The others ended +0.05 and +0.09 eV from this one.", "r²SCAN+rVV10_change_in_the_bonds_far_from_them_A": 0.01, "that_change_in_each_layer_from_the_top_A": [0.67, 0.14, 0.03, 0.01, 0.0, 0.0], "solution_energy_eV_per_Al": {"r²SCAN+rVV10": 0.898, "r²SCAN": 0.87, "PBEsol": 0.878, "LDA": 0.989, "one-shot HSE06": 0.874, "methods_agree_on_the_sign": "yes"}, "change_from_the_undoped_film_in_the_top's_vacuum_over_the_bottom's_eV": {"r²SCAN+rVV10": 0.11, "r²SCAN": 0.11, "PBEsol": 0.1, "LDA": 0.09}, "the_film's_own_edges_eV": {"r²SCAN+rVV10": {"top": {"ionisation_energy": 6.68, "electron_affinity": 3.07}, "bottom": {"ionisation_energy": 6.56, "electron_affinity": 2.96}, "gap": 3.6}, "one-shot HSE06": {"top": {"ionisation_energy": 7.46, "electron_affinity": 2.63}, "bottom": {"ionisation_energy": 7.34, "electron_affinity": 2.52}, "gap": 4.82}}, "r²SCAN+rVV10_sites": [{"what": "Al", "depth_under_the_top_layer_A": 0.34, "coordination": 4.0, "bond_A": 1.798, "bader_charge_e": 2.48}, {"what": "Al", "depth_under_the_top_layer_A": 0.06, "distances_to_those_before_A": [3.25], "coordination": 4.7, "bond_A": 1.864, "bader_charge_e": 2.5}, {"what": "O vacancy", "depth_under_the_top_layer_A": -0.88, "distances_to_those_before_A": [2.34, 2.44]}]}, "in the second layer": {"search": "PET-MAD relaxed 807 starts, of which 1 left the phase, and r²SCAN+rVV10 relaxed 3. Of PET-MAD's starts, 11 came from the forms that like dopants or hosts take. The others ended +0.00 and +0.31 eV from this one.", "r²SCAN+rVV10_change_in_the_bonds_far_from_them_A": 0.1, "that_change_in_each_layer_from_the_top_A": [0.52, 0.68, 0.3, 0.15, 0.08, 0.06], "solution_energy_eV_per_Al": {"r²SCAN+rVV10": 1.104, "r²SCAN": 1.086, "PBEsol": 1.013, "LDA": 1.059, "one-shot HSE06": 1.077, "methods_agree_on_the_sign": "yes"}, "change_from_the_undoped_film_in_the_top's_vacuum_over_the_bottom's_eV": {"r²SCAN+rVV10": -0.2, "r²SCAN": -0.21, "PBEsol": -0.2, "LDA": -0.2}, "the_film's_own_edges_eV": {"r²SCAN+rVV10": {"top": {"ionisation_energy": 6.64, "electron_affinity": 2.6}, "bottom": {"ionisation_energy": 6.85, "electron_affinity": 2.81}, "gap": 4.04}, "one-shot HSE06": {"top": {"ionisation_energy": 7.39, "electron_affinity": 2.15}, "bottom": {"ionisation_energy": 7.6, "electron_affinity": 2.35}, "gap": 5.24}}, "r²SCAN+rVV10_sites": [{"what": "Al", "depth_under_the_top_layer_A": 3.02, "coordination": 5.1, "bond_A": 1.877, "bader_charge_e": 2.52}, {"what": "Al", "depth_under_the_top_layer_A": 2.83, "distances_to_those_before_A": [3.2], "coordination": 5.8, "bond_A": 1.917, "bader_charge_e": 2.52}, {"what": "O vacancy", "depth_under_the_top_layer_A": 2.08, "distances_to_those_before_A": [2.4, 2.39]}]}, "in the middle": {"search": "PET-MAD relaxed 856 starts, of which 34 left the phase, and r²SCAN+rVV10 relaxed 6. Of PET-MAD's starts, 9 came from the forms that like dopants or hosts take. The others ended -0.28 (out of the phase), +0.08, +0.08, +0.18 and +0.21 eV from this one.", "r²SCAN+rVV10_change_in_the_bonds_far_from_them_A": 0.09, "that_change_in_each_layer_from_the_top_A": [0.06, 0.07, 0.14, 0.62, 0.24, 0.15], "solution_energy_eV_per_Al": {"r²SCAN+rVV10": 1.571, "r²SCAN": 1.484, "PBEsol": 1.445, "LDA": 1.585, "one-shot HSE06": 1.435, "methods_agree_on_the_sign": "yes"}, "change_from_the_undoped_film_in_the_top's_vacuum_over_the_bottom's_eV": {"r²SCAN+rVV10": -0.05, "r²SCAN": -0.05, "PBEsol": -0.05, "LDA": -0.05}, "the_film's_own_edges_eV": {"r²SCAN+rVV10": {"top": {"ionisation_energy": 6.83, "electron_affinity": 2.8}, "bottom": {"ionisation_energy": 6.87, "electron_affinity": 2.85}, "gap": 4.02}, "one-shot HSE06": {"top": {"ionisation_energy": 7.58, "electron_affinity": 2.36}, "bottom": {"ionisation_energy": 7.62, "electron_affinity": 2.41}, "gap": 5.22}}, "r²SCAN+rVV10_sites": [{"what": "Al", "depth_under_the_top_layer_A": 9.76, "coordination": 4.9, "bond_A": 1.864, "bader_charge_e": 2.5}, {"what": "Al", "depth_under_the_top_layer_A": 9.51, "distances_to_those_before_A": [3.29], "coordination": 4.4, "bond_A": 1.851, "bader_charge_e": 2.5}, {"what": "O vacancy", "depth_under_the_top_layer_A": 9.64, "distances_to_those_before_A": [2.6, 2.2]}]}}, "r²SCAN+rVV10_structure_with_the_dopants_in_the_top_layer": {"cell_A": [[6.76, 0.0, 0.0], [3.255, 6.566, 0.0], [0.0, 0.0, 32.2]], "fractional_positions": {"O": "0.4244 0.8795 0.7832; 0.8259 0.0227 0.7614; 0.0519 0.2214 0.7502; 0.6940 0.5453 0.7381; 0.0582 0.6516 0.7305; 0.4625 0.2679 0.7272; 0.3590 0.8955 0.7032; 0.8020 0.2132 0.6844; 0.1446 0.3515 0.6736; 0.7108 0.8727 0.6734; 0.3844 0.5315 0.6560; 0.1074 0.8959 0.6379; 0.7934 0.5504 0.6275; 0.3596 0.0678 0.6207; 0.7022 0.2040 0.6087; 0.0976 0.5884 0.5891; 0.4527 0.7185 0.5770; 0.0116 0.2421 0.5698; 0.6960 0.8898 0.5574; 0.4162 0.2636 0.5415; 0.1007 0.9110 0.5293; 0.6583 0.4361 0.5229; 0.0134 0.5630 0.5113; 0.4044 0.9556 0.4904; 0.7581 0.0842 0.4784; 0.3169 0.6071 0.4724; 0.0004 0.2552 0.4591; 0.7232 0.6287 0.4443; 0.4057 0.2774 0.4311; 0.9650 0.8001 0.4247; 0.3210 0.9265 0.4129; 0.7040 0.3281 0.3919; 0.0654 0.4488 0.3805; 0.6214 0.9757 0.3740; 0.3076 0.6202 0.3607; 0.0280 0.9980 0.3467; 0.7149 0.6453 0.3327; 0.2693 0.1695 0.3258; 0.6276 0.2820 0.3138; 0.0195 0.6921 0.2943; 0.3701 0.8235 0.2834; 0.9245 0.3477 0.2772; 0.6016 0.9920 0.2532; 0.3331 0.3541 0.2445; 0.0340 0.0215 0.2335; 0.5680 0.5330 0.2303; 0.9459 0.6655 0.2168", "Zr": "0.1668 0.9082 0.7514; 0.6661 0.8254 0.7405; 0.5123 0.2150 0.6600; 0.0305 0.6622 0.6507; 0.4679 0.7631 0.6454; 0.9953 0.2061 0.6361; 0.8120 0.5791 0.5605; 0.3392 0.0260 0.5523; 0.7727 0.1276 0.5470; 0.2979 0.5751 0.5395; 0.1202 0.9435 0.4621; 0.6435 0.3918 0.4543; 0.0786 0.4931 0.4494; 0.6036 0.9399 0.4409; 0.4235 0.3109 0.3645; 0.9489 0.7598 0.3561; 0.3885 0.8551 0.3500; 0.9066 0.3113 0.3429; 0.2474 0.1271 0.2613; 0.7374 0.6770 0.2611; 0.6881 0.2351 0.2526; 0.2015 0.6784 0.2442", "Al": "0.7450 0.2807 0.7379; 0.1674 0.3777 0.7293"}}, "notes_on_the_results": {"doubts": ["The film with the dopants in the middle is only metastable. Another, in which the bonds far from them change by 0.28 Å, lies 0.28 eV a cell lower in r²SCAN+rVV10. No barrier towards the lower film was calculated, so this one may only rest on a shoulder on the way there.", "The undoped film may have such a lower form too, whether or not its own record has found one, so this doesn't show that the dopants cause it."]}, "run_times": ["a crystal's r²SCAN+rVV10 relaxation in VASP, with steps from PET-MAD (12 atoms): 274 s on 16 vCPUs (AMD EPYC).", "a search of the faces with the learned potential PET-MAD, 2 runs (72 atoms): 107 to 313 s each on 16 vCPUs (Intel Xeon).", "a film's r²SCAN+rVV10 relaxation in VASP, with steps from PET-MAD, 13 runs (71 to 72 atoms): 741 to 1,693 s each on 16 vCPUs (AMD EPYC, Intel Xeon).", "a search of the dopants' sites with the learned potential PET-MAD, 12 runs (71 atoms): 273 to 465 s each on 32 vCPUs (AMD EPYC, Intel Xeon).", "a search of the dopants' sites with the learned potential PET-MAD, 6 runs (71 atoms): 41 to 160 s each on 8 vCPUs (AMD EPYC).", "a film's single points in VASP, in r²SCAN+rVV10, r²SCAN, PBEsol and the LDA, with Bader's charges by critic2, 4 runs (71 to 72 atoms): 1,437 to 1,767 s each on 16 vCPUs (AMD EPYC, Intel Xeon).", "a film's one-shot HSE06 single point in VASP, after one in r²SCAN+rVV10, 4 runs (71 to 72 atoms): 1,025 to 1,086 s each on 32 vCPUs (AMD EPYC, Intel Xeon).", "a crystal's single points in VASP, in r²SCAN+rVV10, r²SCAN, PBEsol and the LDA, with Bader's charges by critic2, 2 runs (10 to 12 atoms): 253 to 283 s each on 8 vCPUs (AMD EPYC).", "a crystal's one-shot HSE06 single point in VASP, after one in r²SCAN+rVV10, 3 runs (10 to 12 atoms): 153 to 276 s each on 8 vCPUs (AMD EPYC).", "a crystal's r²SCAN+rVV10 relaxation in VASP, with steps from PET-MAD (10 atoms): 385 s on 8 vCPUs (AMD EPYC).", "a crystal's single points in VASP, in r²SCAN+rVV10, r²SCAN, PBEsol and the LDA, with Bader's charges by critic2 (12 atoms): 179 s on 16 vCPUs (AMD EPYC)."]}